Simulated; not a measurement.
{"formula": "BaSr3O4", "space_group": "Cmmm", "property": "point defect", "of": {"defect": "N on O's site", "site": ["O", "4i", 0, 0.255, 0]}, "method": {"name": "r²SCAN supercell at one k-point, searched from several starting structures in PBEsol, relaxed in VASP, given its energies by single points in our DFT code, corrected for its size, and set against HSE06's band edges", "program": "VASP 6.6.1 for the supercells' structures, with our DFT code for their energies, our DFT code for the band edges and the permittivity, and pydefect 0.10.1 for the correction", "known_error": "Twenty-four acceptors' levels were 0.26 eV from measured ones on average, and mostly too deep; formation energies were 0.5 eV off for Schottky and Frenkel pairs, nearly all in halides, and a like calculation of neutral oxygen vacancies was 0.8 eV off. All those tests but the oxygen vacancies' had VASP's energies for the supercells, and not our DFT code's. The cells weren't relaxed again in our DFT code, which would usually change the energies only slightly. A capture's relaxation and emission peak are more sensitive to that."}, "notes": ["Charges from +1 to −1 were calculated, in a supercell of 48 atoms whose images lie 9.8 Å apart. There, at one mean-value k-point, away from Γ, VASP relaxed eleven defect structures with PBEsol, and then, with r²SCAN, the best at each charge that the defect held. A relaxation stops, often at its first step in the second functional, once it is predicted to gain under 4 meV more in the first or 8 meV in the second, and that gain is counted. One that runs out of steps may have up to 50 meV left. The size correction (after Kumagai and Oba) uses a static permittivity of 23 to 25 by axis. Of two sites it is on the one that is lowest at a charge of −1, by 0.20 eV in PBEsol. Its other charges were started only there, and on another site its levels may differ.", "Each charge's spin was chosen at a k-point that splits degenerate levels, and in PBEsol unless another came close there, so a higher one may be the true one. Only the nearest neighbours are listed, so longer bonds may be left out. HSE06 often makes so wide a gap too narrow, by a few tenths of an eV or, in the widest, by over 2 eV, so levels may lie further from one edge or both than is given, and one just inside the true gap may be missed. The edges' error also passes into the formation energies of charged states, and of those with a shallow or localised carrier.", "The remaining notes are on the crystal's structure and ground state.", "The gap in r²SCAN is typically 20 to 30% too narrow, by our tests."], "caution": "The crystal's structure or ground state is in some doubt; see the notes after the results.", "values": {"host_band_gap_eV": 4.17, "stable_charges": [1, 0, -1], "transition_levels": [{"charges": "+1/0", "above_valence_band_eV": null, "below_conduction_band_eV": null}, {"charges": "0/-1", "above_valence_band_eV": 2.37, "below_conduction_band_eV": 1.79}], "formation_energy_with_fermi_level_at_valence_band_top_eV": {"+1": null, "0": 1.25, "-1": 3.62}, "formation_energy_with_fermi_level_in_mid_gap_eV": 1.25, "growth_for_these_energies": {"favours_the_defect": "most", "chemical_potentials_from_elements_at_0_K_eV": {"N": -1.03, "O": -5.13}, "in_equilibrium_with": ["the phases into which the crystal would decompose, in its place", "N₂ gas at 1000 K and 1 bar", "solid BaO from the Materials Project", "solid Ba₁₂N₇ from our own calculations"]}, "unpaired_electrons": {"+1": null, "0": 1, "-1": 0}, "capture_of_a_carrier": {"charge_before": -1, "captures": "hole", "zero_phonon_line_eV": 2.37, "relaxation_energy_eV": 0.84, "mean_phonon_energy_meV": 37, "huang_rhys_factor": 22.3, "classical_barrier_to_nonradiative_capture_eV": 0.7, "emission_peak_if_radiative_eV": 1.54, "emission_width_at_300_K_eV": 0.53}}, "structure": {"cell": {"a": 7.45, "b": 10.521, "c": 3.715}, "sites": [["Ba", "2a", 0, 0, 0], ["Sr", "2b", 0.5, 0, 0], ["Sr", "4f", 0.25, 0.25, 0.5], ["O", "4h", 0.261, 0, 0.5], ["O", "4i", 0, 0.255, 0]], "relaxed_in": "r²SCAN", "starting_structure": "a calculated one from the Alexandria database"}, "ground_state": {"method": "r²SCAN", "program": "our DFT code", "energy_above_hull_meV_per_atom": 26, "magnetic_order": "none"}, "notes_on_the_results": {"notes": ["Aligned by the mean electrostatic potential, HSE06's valence-band top lies 0.75 eV below r²SCAN's, and its conduction-band bottom 0.30 eV above r²SCAN's, whose gap is 3.12 eV with the supercell's settings. Unless it is said below, a deep level stays put while those edges move, so its depth changes by that edge's shift.", "The formation energies and levels are from single points in our DFT code with r²SCAN, at the same k-point, on the structures that VASP relaxed: the perfect cell's and the defect's at charges of +1, 0 and −1. The elements' energies are our DFT code's too, as the chemical potentials are. The structures, the spins, the orbitals that decide which states count and the relaxation that follows a capture are VASP's. So are r²SCAN's own gap and band edges above, and the energy by which the perfect crystal traps a carrier, which therefore compares only roughly with the energies here.", "At a charge of −1, it has 5 Sr at 2.60 Å and 1 Ba at 2.65 Å, where O had 5 Sr at 2.58 to 2.63 Å and 1 Ba at 2.68 Å. At a charge of 0, with one unpaired electron and 82% of the atoms' spin on one N, it has 1 Ba at 2.62 Å and 5 Sr at 2.64 to 2.70 Å, where O had 5 Sr at 2.58 to 2.63 Å and 1 Ba at 2.68 Å. At a charge of +1, with two unpaired electrons and 80% of the atoms' spin on one N, it has 5 Sr at 2.70 to 2.77 Å and 1 Ba at 2.77 Å, where O had 5 Sr at 2.58 to 2.63 Å and 1 Ba at 2.68 Å.", "These energies put the crystal 26 meV per atom above its competing phases of other formulas, which is within the functional's error, so it is taken as level with them, which narrows the chemical potentials' range or fixes them.", "At a charge of −1 the defect can capture a hole from the valence-band top, which frees 2.37 eV. The atoms then move, by 2.2 amu^½ Å in mass-weighted distance, and give 0.84 eV to phonons, so the emission peaks at 1.54 eV. Of that relaxation, 0.48 eV is the correction for the cell's size, mostly for the ions' polarisation beyond it. The motion and its forces are only those within the cell. By the forces that set off that motion, the phonons' mean energy is 37 meV, and so the Huang–Rhys factor is 22. That makes the band 0.42 eV wide at half its height in the cold, and 0.53 eV at 300 K. The two states' parabolas cross 0.70 eV up, which is the classical barrier to capture without light. Any error in HSE06's gap passes into these energies. Stiff modes rule the phonons' mean energy, so the Huang–Rhys factor is a lower bound. The hole is taken from its band's edge, though by this method it first traps itself in this crystal, by 0.40 eV, which would lower the zero-phonon line by as much. In our tests in GaN, this method's emission peaks were 0.15 to 0.9 eV too low.", "N₂ and O₂ are taken as no richer than at 1000 K and 1 bar, and all else is at 0 K. With the Fermi level less than 0.54 eV below the conduction-band bottom its energy is below zero, so it would form until it had pushed the Fermi level back.", "With two or more holes, this defect may have a lower structure than the search found, since the atoms around it can then bond or move in more ways than were tried. So the values that this is likeliest to change aren't given, and the others are for the structures that were found.", "The remaining notes are on the crystal's structure and ground state.", "Learned potentials relaxed some other structures of this formula and put them higher, and DFT didn't calculate them, so one may still be lower."]}, "run_times": {"this_property": ["Our DFT code, r²SCAN single point (8 atoms, 54 k-points): 6 s on 4 vCPUs (AMD EPYC).", "Our DFT code, HSE06 single point with band energies (8 atoms, 45 k-points, bands at 3 k-points): 23 s on 16 vCPUs (AMD EPYC).", "Our DFT code, r²SCAN single point with band energies (8 atoms, 128 k-points, bands at 4 k-points): 5 s on 4 vCPUs (AMD EPYC).", "Our DFT code, r²SCAN DFPT Γ-point phonons, permittivity and Born charges with their ground state (8 atoms, 54 k-points, further k-points of its own for the field's response): 15 s on 16 vCPUs (AMD EPYC).", "pydefect, finite-size charge corrections, 12 runs: 2 s each on 4 vCPUs (AMD EPYC), summing to 24 s.", "Our DFT code, r²SCAN single point, 4 runs (48 atoms, 1 k-point): from 13 s to 80 s (spin-polarised, charged cell) on 4 vCPUs (Intel Xeon), summing to 2.4 min.", "Its runs, timed or not, include those on the perfect crystal, and any on an element, but not those behind its hull of competing phases."]}}